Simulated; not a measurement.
{"formula": "Co3(PO4)2·8H2O", "space_group": "C2/m", "property": "magnetic ordering temperature, exchange couplings and magnons", "method": {"name": "r²SCAN+U+rVV10 (U = 2.3 eV on Co) fit to collinear orders' energies, with a classical Monte Carlo", "program": "The DFT code and UppASD 6.0.2", "known_error": "On oxides and fluorides with a U it was mostly too low, and came within a quarter of the measured ordering temperature for 7 of 9 in our first test but only 1 of 11 in a second, where it gave 0.1 to 2 times the measured one, and it was far too high for a ferromagnetic iodide."}, "notes": ["Those differ slightly, which adds to the error of any difference between the runs, and can by itself fail a check.", "These values belong to the calculated collinear order, which may well not be the real one, and another order would have others.", "The couplings are from the energies of collinear orders, with the relaxed crystal held. 20 runs were made, in cells of up to 74 atoms. The k-meshes have 16 to 36 points.", "The model leaves out anisotropy, which can hold a collinear order against a small gain.", "The Curie–Weiss temperature is much rougher than an ordering temperature, and can have the wrong sign where couplings compete.", "A coupling's neighbours are the number of such pairs that an atom of its first site has, on average.", "With the same couplings, quantum spins S would have mean-field and Curie–Weiss temperatures (S + 1)/S times as large as these classical ones.", "With a U the couplings and magnons may still be too strong. Classical spins order too low, which can hide that in the temperature.", "An element's sites are numbered as they come in the structure.", "The remaining notes are on the crystal's structure and ground state.", "In our tests on oxides, the gap in r²SCAN with a U missed measured ones by 0.5 eV on average, and was about as often too wide as too narrow.", "r²SCAN+U+rVV10 can choose the wrong magnetic order, or give one to a crystal that really has none."], "caution": "Some of these results are doubtful; see the notes after them.", "values": {"curie_temperature_K": null, "mean_field_temperature_K": null, "curie_weiss_temperature_K": -2.7, "model_keeps_the_order": false, "magnon_bandwidth_meV": null, "mean_spins_with_what_they_induce_μB": {"Co1": 3.0, "Co2": 3.0}, "chief_couplings": [{"pair": "Co2–Co2", "distance_Å": 2.92, "neighbours": 1, "spins": "parallel", "J_meV": 3.5}, {"pair": "Co2–Co2", "distance_Å": 5.5, "neighbours": 2, "spins": "parallel", "J_meV": -0.83}, {"pair": "Co1–Co2", "distance_Å": 5.19, "neighbours": 4, "spins": "opposed", "J_meV": -0.12}, {"pair": "Co1–Co2", "distance_Å": 6.06, "neighbours": 4, "spins": "opposed", "J_meV": -0.48}, {"pair": "Co1–Co2", "distance_Å": 6.86, "neighbours": 4, "spins": "opposed", "J_meV": -0.12}]}, "structure": {"cell": {"a": 9.972, "b": 12.962, "c": 4.669, "beta": 104.98}, "sites": [["Co", "2a", 0, 0, 0], ["Co", "4g", 0, 0.3875, 0], ["H", "8j", 0.0343, 0.2145, 0.2795], ["H", "8j", 0.1278, 0.0825, 0.6379], ["H", "8j", 0.1269, 0.2992, 0.4846], ["H", "8j", 0.1905, 0.1299, 0.9549], ["P", "4i", 0.3138, 0, 0.3839], ["O", "4i", 0.156, 0, 0.3765], ["O", "4i", 0.3927, 0, 0.7141], ["O", "8j", 0.1017, 0.1169, 0.8054], ["O", "8j", 0.1009, 0.2702, 0.2833], ["O", "8j", 0.156, 0.4002, 0.7681]], "relaxed_in": "r²SCAN+U+rVV10 (U = 2.3 eV on Co)", "starting_structure": "a calculated one from the Materials Project"}, "ground_state": {"method": "r²SCAN+U+rVV10", "program": "dft", "energy_above_hull_meV_per_atom": 0, "magnetic_order": "ferrimagnetic", "kind_of_order_is_decided_in_this_method": false}, "notes_on_the_results": {"notes": ["They are fitted to E = −Σ J e·e over pairs of unit vectors, so a positive J favours parallel spins. There are 10 couplings, out to 6.9 Å, which take in those of longer bonds. Of the couplings, 5 are too small to tell from none, and taken as none. The fit misses the energies by 0.23 meV per spin, where those energies span 4.7 meV per spin. With only 7 of the couplings it misses by 0.28, so the others may be standing in for something else, and the results are rough. One of the orders lies 0.76 meV per spin below the calculated order.", "All of one atom's couplings add up to: Co1 +2.90, Co2 +3.29 meV. In such a sum each counts as positive where it favours this order. In the model, parallel spins lie 1.9 meV per spin above this order, with the structure held.", "Cooled in UppASD, the model ends in another collinear order, 0.80 meV per spin below this order. That gain is 33.5% of the cooled state's energy. In that state the Co1–Co2 pairs at 5.19 Å that are opposed in this order have a mean cosine of +1.00, and the Co2–Co2 pairs at 5.50 Å that are parallel in this order have a mean cosine of −1.00.", "In a classical Monte Carlo (UppASD) the cooled state orders at 8.4 K, against 21 K in mean field. Since that state isn't the collinear order that was calculated, neither of its temperatures is given as a value. In a ferrimagnet the Curie–Weiss temperature describes only the susceptibility far above the transition, and says little about the transition itself.", "The remaining notes are on the crystal's structure and ground state.", "The magnetic order is undecided, since the lowest states are too close to rank with confidence.", "The gap depends on the order: in r²SCAN+U+rVV10 and on the same k-points, another state, with opposed spins and no net moment, has a gap that is 0.11 eV wider."]}, "run_times": {"this_property": ["r²SCAN+U+rVV10 single point, 19 runs (spin-polarised): from 10 s (37 atoms, 36 k-points) to 41 s (74 atoms, 18 k-points) on 16 vCPUs (AMD EPYC), summing to 7.1 min.", "r²SCAN+U+rVV10 single point (74 atoms, 18 k-points, spin-polarised): 75 s on 16 vCPUs (AMD EPYC).", "UppASD, classical Heisenberg Monte Carlo temperature scan with the model's ground state (3 spins and 15 couplings per cell, supercells of some thousands of spins): 29 s on 16 vCPUs (AMD EPYC).", "Together these used 2.4 vCPU-hours."]}}